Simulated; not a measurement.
{"material": "amorphous Ba₂La₂O₅ on 4H-SiC", "family": "amorphous insulators on GaN and silicon carbide", "design": {"channel": "4H-SiC", "host": "Ba", "guest": "La", "share": 0.5, "nitrogen": 0}, "what": "one periodic stack of amorphous Ba₂La₂O₅ and 4H-SiC(0001), with two interfaces", "formula": "Ba18La18C120H24O57Si120", "method": "Quenched from the melt with the learned potential PET-MAD, and partly relaxed in r²SCAN with the channel's inner planes held. The barriers use this stack's line-up, HSE06 edges for the channel, and dielectric-dependent PBE0 edges for the vibrating glass. The channel is two mirrored halves, whose backs are capped with hydrogen and face each other across a gap.", "check_against_measurements": {"summary": "Barriers for holes were compared with 18 photoemission values from three groups, mostly of simple oxides on GaN. A change of insulator within one group's values was 0.63 eV off, against 1.03 eV for predicting no change, but among the metal oxides alone it was hardly better than predicting no change. Barriers for electrons failed the same check (1.6 eV off, no better than no change), and oxynitrides, the interface's own dipole and the other properties are unchecked.", "properties": {"barrier for holes": {"bar": "missed, with an error in a change of 0.63 eV, where 0.5 was allowed and predicting no change gives 1.03", "least_change_taken_as_resolved": "0.65 eV"}}, "failed": {"barrier for electrons": "an error in a change of 1.63 eV, against a bar of 0.50 and 1.60 for predicting no change"}}, "known_limit": "Against 12 measured cases on GaN and SiC, ten of this method's conduction edges were within about 0.8 eV, as often high as low. MgO's was about 3 eV too low, and that of an oxide of Al and Ti 1.5 eV too high. So a change in the barrier for electrons between insulators was no better than predicting none.", "caveats": ["By our own rule, a cell is partly crystallised if its cations' strongest Bragg peak is over half a perfect crystal's. Glassy ones have 0.15 to 0.4 of it, and some lie between.", "The hybrid's gaps of these glasses can miss those of real films by about 2 eV either way. Silica's is 9.9 eV against a measured 8.9 (Afanas'ev and Stesmans, 2000), and MgO's barriers on GaN are 2.3 eV for holes and 0.1 for electrons, against a measured 1.2 and 2.8 (Supardan and colleagues, 2019)."], "quench_ps": 13.8, "partly_crystallised": false, "strongest_bragg_peak_of_the_cations": 0.406, "barriers_ev": {"electrons": -0.061, "holes": 1.168}, "r2scan_gap_at_one_k_point_ev": 1.909, "largest_force_left_ev_angstrom": 0.141, "structure_from_learned_potential": {"lattice_angstrom": [[9.228, 5.328, 0.0], [-9.228, 5.328, 0.0], [0.0, 0.0, 49.561]], "sites_fractional": [["Si", 0.9997, 0.5023, 0.5546], ["Si", 0.1689, 0.8378, 0.5536], ["Si", 0.0036, 0.0039, 0.5531], ["Si", 0.1609, 0.3305, 0.5541], ["Si", 0.333, 0.6661, 0.5456], ["Si", 0.3347, 0.1683, 0.5548], ["Si", 0.5011, 0.5039, 0.5553], ["Si", 0.6671, 0.8362, 0.555], ["Si", 0.496, 0.9981, 0.5549], ["Si", 0.6687, 0.3342, 0.5548], ["Si", 0.8358, 0.6707, 0.5557], ["Si", 0.8316, 0.1676, 0.544], ["C", 0.1658, 0.6677, 0.5403], ["C", 0.3348, 0.0023, 0.5406], ["C", 0.1688, 0.1696, 0.5405], ["C", 0.3308, 0.4971, 0.5406], ["C", 0.5008, 0.8348, 0.5406], ["C", 0.5022, 0.3363, 0.5419], ["C", 0.6681, 0.6701, 0.5418], ["C", 0.8335, 0.0003, 0.54], ["C", 0.6623, 0.1647, 0.5404], ["C", 0.834, 0.5023, 0.5415], ["C", 0.0008, 0.835, 0.5408], ["C", 0.999, 0.3363, 0.5399], ["Si", 0.1656, 0.6671, 0.5017], ["Si", 0.3333, 0.0007, 0.5026], ["Si", 0.1677, 0.167, 0.5026], ["Si", 0.3333, 0.4985, 0.5019], ["Si", 0.5005, 0.834, 0.5018], ["Si", 0.5007, 0.3343, 0.5032], ["Si", 0.6673, 0.6669, 0.5032], ["Si", 0.8335, 0.9988, 0.5014], ["Si", 0.6646, 0.1665, 0.5016], ["Si", 0.8329, 0.5008, 0.5031], ["Si", 0.0001, 0.8336, 0.5027], ["Si", 0.0005, 0.3346, 0.5014], ["C", 0.1667, 0.5, 0.4895], ["C", 0.3333, 0.8333, 0.4895], ["C", 0.1667, 1.0, 0.4895], ["C", 0.3333, 0.3333, 0.4895], ["C", 0.5, 0.6667, 0.4895], ["C", 0.5, 0.1667, 0.4895], ["C", 0.6667, 0.5, 0.4895], ["C", 0.8333, 0.8333, 0.4895], ["C", 0.6667, 1.0, 0.4895], ["C", 0.8333, 0.3333, 0.4895], ["C", 0.0, 0.6667, 0.4895], ["C", 0.0, 0.1667, 0.4895], ["Si", 0.1667, 0.5, 0.4513], ["Si", 0.3333, 0.8333, 0.4513], ["Si", 0.1667, 1.0, 0.4513], ["Si", 0.3333, 0.3333, 0.4513], ["Si", 0.5, 0.6667, 0.4513], ["Si", 0.5, 0.1667, 0.4513], ["Si", 0.6667, 0.5, 0.4513], ["Si", 0.8333, 0.8333, 0.4513], ["Si", 0.6667, 1.0, 0.4513], ["Si", 0.8333, 0.3333, 0.4513], ["Si", 0.0, 0.6667, 0.4513], ["Si", 0.0, 0.1667, 0.4513], ["C", 0.1667, 0.6667, 0.4386], ["C", 0.3333, 0.0, 0.4386], ["C", 0.1667, 0.1667, 0.4386], ["C", 0.3333, 0.5, 0.4386], ["C", 0.5, 0.8333, 0.4386], ["C", 0.5, 0.3333, 0.4386], ["C", 0.6667, 0.6667, 0.4386], ["C", 0.8333, 0.0, 0.4386], ["C", 0.6667, 0.1667, 0.4386], ["C", 0.8333, 0.5, 0.4386], ["C", 0.0, 0.8333, 0.4386], ["C", 0.0, 0.3333, 0.4386], ["Si", 0.1667, 0.6667, 0.4005], ["Si", 0.3333, 0.0, 0.4005], ["Si", 0.1667, 0.1667, 0.4005], ["Si", 0.3333, 0.5, 0.4005], ["Si", 0.5, 0.8333, 0.4005], ["Si", 0.5, 0.3333, 0.4005], ["Si", 0.6667, 0.6667, 0.4005], ["Si", 0.8333, 0.0, 0.4005], ["Si", 0.6667, 0.1667, 0.4005], ["Si", 0.8333, 0.5, 0.4005], ["Si", 0.0, 0.8333, 0.4005], ["Si", 0.0, 0.3333, 0.4005], ["C", 1.0, 0.5, 0.3879], ["C", 0.1667, 0.8333, 0.3879], ["C", 0.0, 0.0, 0.3879], ["C", 0.1667, 0.3333, 0.3879], ["C", 0.3333, 0.6667, 0.3879], ["C", 0.3333, 0.1667, 0.3879], ["C", 0.5, 0.5, 0.3879], ["C", 0.6667, 0.8333, 0.3879], ["C", 0.5, 1.0, 0.3879], ["C", 0.6667, 0.3333, 0.3879], ["C", 0.8333, 0.6667, 0.3879], ["C", 0.8333, 0.1667, 0.3879], ["Si", 1.0, 0.5, 0.3497], ["Si", 0.1667, 0.8333, 0.3497], ["Si", 0.0, 0.0, 0.3497], ["Si", 0.1667, 0.3333, 0.3497], ["Si", 0.3333, 0.6667, 0.3497], ["Si", 0.3333, 0.1667, 0.3497], ["Si", 0.5, 0.5, 0.3497], ["Si", 0.6667, 0.8333, 0.3497], ["Si", 0.5, 1.0, 0.3497], ["Si", 0.6667, 0.3333, 0.3497], ["Si", 0.8333, 0.6667, 0.3497], ["Si", 0.8333, 0.1667, 0.3497], ["C", 0.1667, 0.6667, 0.337], ["C", 0.3333, 0.0, 0.337], ["C", 0.1667, 0.1667, 0.337], ["C", 0.3333, 0.5, 0.337], ["C", 0.5, 0.8333, 0.337], ["C", 0.5, 0.3333, 0.337], ["C", 0.6667, 0.6667, 0.337], ["C", 0.8333, 0.0, 0.337], ["C", 0.6667, 0.1667, 0.337], ["C", 0.8333, 0.5, 0.337], ["C", 0.0, 0.8333, 0.337], ["C", 0.0, 0.3333, 0.337], ["H", 0.1667, 0.6667, 0.3154], ["H", 0.3333, 0.0, 0.3154], ["H", 0.1667, 0.1667, 0.3154], ["H", 0.3333, 0.5, 0.3154], ["H", 0.5, 0.8333, 0.3154], ["H", 0.5, 0.3333, 0.3154], ["H", 0.6667, 0.6667, 0.3154], ["H", 0.8333, 0.0, 0.3154], ["H", 0.6667, 0.1667, 0.3154], ["H", 0.8333, 0.5, 0.3154], ["H", 0.0, 0.8333, 0.3154], ["H", 0.0, 0.3333, 0.3154], ["Si", 0.0036, 0.5018, 0.012], ["Si", 0.1651, 0.832, 0.9987], ["Si", 0.0001, 0.0028, 0.9999], ["Si", 0.1654, 0.3355, 0.0001], ["Si", 0.3342, 0.6643, 0.9983], ["Si", 0.3358, 0.1721, 0.9976], ["Si", 0.5047, 0.5041, 0.9986], ["Si", 0.6693, 0.8398, 0.9968], ["Si", 0.5, 0.0034, 0.9992], ["Si", 0.668, 0.3354, 0.9993], ["Si", 0.8379, 0.6712, 0.9997], ["Si", 0.8332, 0.176, 0.0002], ["C", 0.1712, 0.67, 0.0131], ["C", 0.3314, 0.0017, 0.0113], ["C", 0.1685, 0.1695, 0.012], ["C", 0.3352, 0.5006, 0.0122], ["C", 0.5001, 0.8341, 0.0111], ["C", 0.5026, 0.3362, 0.0118], ["C", 0.6706, 0.6725, 0.0112], ["C", 0.8332, 0.0057, 0.0116], ["C", 0.6657, 0.1697, 0.0129], ["C", 0.8345, 0.502, 0.0134], ["C", 0.0019, 0.836, 0.0126], ["C", 0.0012, 0.3335, 0.0148], ["Si", 0.1692, 0.6689, 0.0518], ["Si", 0.3327, 0.0008, 0.05], ["Si", 0.1678, 0.1671, 0.0503], ["Si", 0.3345, 0.5003, 0.0503], ["Si", 0.5006, 0.8333, 0.0498], ["Si", 0.4998, 0.3332, 0.0502], ["Si", 0.6672, 0.6685, 0.05], ["Si", 0.8324, 0.0003, 0.0502], ["Si", 0.6657, 0.1665, 0.0507], ["Si", 0.8318, 0.5001, 0.052], ["Si", 0.0004, 0.8344, 0.0506], ["Si", 0.0002, 0.3318, 0.0525], ["C", 0.1667, 0.5, 0.0634], ["C", 0.3333, 0.8333, 0.0634], ["C", 0.1667, 1.0, 0.0634], ["C", 0.3333, 0.3333, 0.0634], ["C", 0.5, 0.6667, 0.0634], ["C", 0.5, 0.1667, 0.0634], ["C", 0.6667, 0.5, 0.0634], ["C", 0.8333, 0.8333, 0.0634], ["C", 0.6667, 1.0, 0.0634], ["C", 0.8333, 0.3333, 0.0634], ["C", 0.0, 0.6667, 0.0634], ["C", 0.0, 0.1667, 0.0634], ["Si", 0.1667, 0.5, 0.1016], ["Si", 0.3333, 0.8333, 0.1016], ["Si", 0.1667, 1.0, 0.1016], ["Si", 0.3333, 0.3333, 0.1016], ["Si", 0.5, 0.6667, 0.1016], ["Si", 0.5, 0.1667, 0.1016], ["Si", 0.6667, 0.5, 0.1016], ["Si", 0.8333, 0.8333, 0.1016], ["Si", 0.6667, 1.0, 0.1016], ["Si", 0.8333, 0.3333, 0.1016], ["Si", 0.0, 0.6667, 0.1016], ["Si", 0.0, 0.1667, 0.1016], ["C", 0.1667, 0.6667, 0.1143], ["C", 0.3333, 0.0, 0.1143], ["C", 0.1667, 0.1667, 0.1143], ["C", 0.3333, 0.5, 0.1143], ["C", 0.5, 0.8333, 0.1143], ["C", 0.5, 0.3333, 0.1143], ["C", 0.6667, 0.6667, 0.1143], ["C", 0.8333, 0.0, 0.1143], ["C", 0.6667, 0.1667, 0.1143], ["C", 0.8333, 0.5, 0.1143], ["C", 0.0, 0.8333, 0.1143], ["C", 0.0, 0.3333, 0.1143], ["Si", 0.1667, 0.6667, 0.1524], ["Si", 0.3333, 0.0, 0.1524], ["Si", 0.1667, 0.1667, 0.1524], ["Si", 0.3333, 0.5, 0.1524], ["Si", 0.5, 0.8333, 0.1524], ["Si", 0.5, 0.3333, 0.1524], ["Si", 0.6667, 0.6667, 0.1524], ["Si", 0.8333, 0.0, 0.1524], ["Si", 0.6667, 0.1667, 0.1524], ["Si", 0.8333, 0.5, 0.1524], ["Si", 0.0, 0.8333, 0.1524], ["Si", 0.0, 0.3333, 0.1524], ["C", 1.0, 0.5, 0.165], ["C", 0.1667, 0.8333, 0.165], ["C", 0.0, 0.0, 0.165], ["C", 0.1667, 0.3333, 0.165], ["C", 0.3333, 0.6667, 0.165], ["C", 0.3333, 0.1667, 0.165], ["C", 0.5, 0.5, 0.165], ["C", 0.6667, 0.8333, 0.165], ["C", 0.5, 1.0, 0.165], ["C", 0.6667, 0.3333, 0.165], ["C", 0.8333, 0.6667, 0.165], ["C", 0.8333, 0.1667, 0.165], ["Si", 1.0, 0.5, 0.2032], ["Si", 0.1667, 0.8333, 0.2032], ["Si", 0.0, 0.0, 0.2032], ["Si", 0.1667, 0.3333, 0.2032], ["Si", 0.3333, 0.6667, 0.2032], ["Si", 0.3333, 0.1667, 0.2032], ["Si", 0.5, 0.5, 0.2032], ["Si", 0.6667, 0.8333, 0.2032], ["Si", 0.5, 1.0, 0.2032], ["Si", 0.6667, 0.3333, 0.2032], ["Si", 0.8333, 0.6667, 0.2032], ["Si", 0.8333, 0.1667, 0.2032], ["C", 0.1667, 0.6667, 0.2159], ["C", 0.3333, 0.0, 0.2159], ["C", 0.1667, 0.1667, 0.2159], ["C", 0.3333, 0.5, 0.2159], ["C", 0.5, 0.8333, 0.2159], ["C", 0.5, 0.3333, 0.2159], ["C", 0.6667, 0.6667, 0.2159], ["C", 0.8333, 0.0, 0.2159], ["C", 0.6667, 0.1667, 0.2159], ["C", 0.8333, 0.5, 0.2159], ["C", 0.0, 0.8333, 0.2159], ["C", 0.0, 0.3333, 0.2159], ["H", 0.1667, 0.6667, 0.2375], ["H", 0.3333, 0.0, 0.2375], ["H", 0.1667, 0.1667, 0.2375], ["H", 0.3333, 0.5, 0.2375], ["H", 0.5, 0.8333, 0.2375], ["H", 0.5, 0.3333, 0.2375], ["H", 0.6667, 0.6667, 0.2375], ["H", 0.8333, 0.0, 0.2375], ["H", 0.6667, 0.1667, 0.2375], ["H", 0.8333, 0.5, 0.2375], ["H", 0.0, 0.8333, 0.2375], ["H", 0.0, 0.3333, 0.2375], ["La", 0.317, 0.4037, 0.9363], ["O", 0.3348, 0.1641, 0.5875], ["Ba", 0.7179, 0.6609, 0.9269], ["O", 0.6002, 0.3917, 0.6399], ["Ba", 0.036, 0.5035, 0.6808], ["O", 0.3402, 0.1823, 0.9644], ["La", 0.3233, 0.2709, 0.7474], ["O", 0.0059, 0.8514, 0.725], ["O", 0.556, 0.3998, 0.8994], ["O", 0.9984, 0.0119, 0.5854], ["O", 0.43, 0.6845, 0.8358], ["O", 0.1234, 0.1956, 0.915], ["Ba", 0.0815, 0.1033, 0.8633], ["O", 0.6736, 0.5752, 0.8408], ["Ba", 0.9264, 0.0221, 0.7677], ["O", 0.5251, 0.3606, 0.7824], ["O", 0.4883, 0.5131, 0.5875], ["O", 0.9031, 0.9563, 0.6419], ["La", 0.4746, 0.7331, 0.7481], ["O", 0.3002, 0.7423, 0.7171], ["La", 0.2471, 0.6911, 0.8112], ["La", 0.155, 0.9827, 0.9356], ["O", 0.3732, 0.1108, 0.7252], ["Ba", 0.1145, 0.7521, 0.8826], ["O", 0.6579, 0.238, 0.8368], ["La", 0.4903, 0.1462, 0.622], ["La", 0.0682, 0.9119, 0.6193], ["Ba", 0.7813, 0.399, 0.7964], ["O", 0.649, 0.9304, 0.7202], ["O", 0.3621, 0.5784, 0.6551], ["O", 0.842, 0.6753, 0.5886], ["La", 0.8428, 0.4855, 0.6206], ["O", 0.4362, 0.6234, 0.9096], ["O", 0.8943, 0.5149, 0.9124], ["O", 0.8491, 0.2178, 0.9683], ["O", 0.8949, 0.3352, 0.6451], ["Ba", 0.7689, 0.6201, 0.7343], ["O", 0.3255, 0.3309, 0.8429], ["O", 0.6777, 0.0677, 0.9173], ["O", 0.9758, 0.868, 0.9041], ["O", 0.8522, 0.6551, 0.9674], ["La", 0.4603, 0.5279, 0.8677], ["O", 0.4966, 0.9941, 0.5873], ["Ba", 0.2796, 0.7084, 0.6144], ["La", 0.9465, 0.5104, 0.9531], ["O", 0.3507, 0.9676, 0.9155], ["O", 0.4683, 0.522, 0.7311], ["O", 0.1503, 0.8037, 0.9663], ["La", 0.554, 0.1894, 0.9304], ["La", 0.4673, 0.8354, 0.9336], ["Ba", 0.8641, 0.1267, 0.6116], ["O", 0.1448, 0.9116, 0.8428], ["Ba", 0.0523, 0.4209, 0.7514], ["La", 0.9294, 0.7721, 0.8207], ["La", 0.4858, 0.7881, 0.6816], ["O", 0.2712, 0.0958, 0.6442], ["O", 0.5091, 0.5069, 0.966], ["O", 0.6704, 0.8581, 0.587], ["O", 0.3199, 0.6533, 0.9657], ["O", 0.6916, 0.3526, 0.9665], ["O", 0.0417, 0.691, 0.7849], ["Ba", 0.49, 0.4521, 0.6807], ["O", 0.6749, 0.8527, 0.9635], ["Ba", 0.3739, 0.1391, 0.818], ["O", 0.6656, 0.7143, 0.681], ["O", 0.0527, 0.6969, 0.6459], ["O", 0.1745, 0.8347, 0.586], ["O", 0.8921, 0.9691, 0.8247], ["O", 0.8107, 0.1965, 0.7774], ["O", 0.0124, 0.5066, 0.5869], ["Ba", 0.671, 0.0006, 0.818], ["O", 0.1413, 0.3361, 0.9679], ["O", 0.8486, 0.4312, 0.7244], ["Ba", 0.8863, 0.9641, 0.6923], ["O", 0.9954, 0.9994, 0.9672], ["La", 0.8887, 0.0916, 0.9364], ["Ba", 0.301, 0.3383, 0.6209], ["Ba", 0.6453, 0.1608, 0.7339], ["O", 0.2992, 0.5583, 0.782], ["O", 0.6772, 0.3158, 0.5871], ["Ba", 0.2425, 0.9376, 0.6833], ["O", 0.9553, 0.583, 0.8443], ["O", 0.095, 0.2299, 0.735], ["O", 0.5047, 0.0155, 0.9667], ["O", 0.4466, 0.933, 0.6529], ["O", 0.1922, 0.0621, 0.7765], ["O", 0.3949, 0.8768, 0.784], ["Ba", 0.6661, 0.6982, 0.6238], ["La", 0.1976, 0.8803, 0.7523], ["O", 0.67, 0.741, 0.7774], ["La", 0.7414, 0.4244, 0.8669], ["La", 0.5054, 0.547, 0.8027], ["O", 0.14, 0.3281, 0.586]]}, "structure_after_r2scan": {"lattice_angstrom": [[9.228, 5.328, 0.0], [-9.228, 5.328, 0.0], [0.0, 0.0, 49.561]], "sites_fractional": [["Si", 0.9947, 0.4985, 0.5545], ["Si", 0.1694, 0.8364, 0.5542], ["Si", 0.0036, 0.0038, 0.5537], ["Si", 0.1608, 0.3314, 0.5538], ["Si", 0.3324, 0.665, 0.545], ["Si", 0.3338, 0.1662, 0.5545], ["Si", 0.4975, 0.4998, 0.5548], ["Si", 0.6651, 0.832, 0.5545], ["Si", 0.4972, 0.9974, 0.5545], ["Si", 0.6651, 0.3313, 0.5544], ["Si", 0.8331, 0.6675, 0.5557], ["Si", 0.8311, 0.1666, 0.5444], ["C", 0.1642, 0.6654, 0.5407], ["C", 0.3342, 0.0004, 0.5406], ["C", 0.168, 0.169, 0.5406], ["C", 0.33, 0.4968, 0.54], ["C", 0.4999, 0.8332, 0.5402], ["C", 0.4999, 0.334, 0.5413], ["C", 0.6661, 0.6667, 0.5416], ["C", 0.8327, 0.999, 0.5403], ["C", 0.6627, 0.164, 0.5399], ["C", 0.831, 0.5001, 0.5413], ["C", 0.0002, 0.8338, 0.5414], ["C", 0.9977, 0.3347, 0.5396], ["Si", 0.1653, 0.6667, 0.5018], ["Si", 0.3332, 0.0004, 0.5028], ["Si", 0.1675, 0.1668, 0.5028], ["Si", 0.3332, 0.4984, 0.5016], ["Si", 0.5003, 0.8336, 0.5017], ["Si", 0.5005, 0.3341, 0.5032], ["Si", 0.6669, 0.666, 0.5033], ["Si", 0.8335, 0.9988, 0.5016], ["Si", 0.6648, 0.1665, 0.5015], ["Si", 0.8323, 0.5003, 0.5031], ["Si", 0.0004, 0.8337, 0.5031], ["Si", 1.0, 0.3341, 0.5014], ["C", 0.1667, 0.5, 0.4895], ["C", 0.3333, 0.8333, 0.4895], ["C", 0.1667, 1.0, 0.4895], ["C", 0.3333, 0.3333, 0.4895], ["C", 0.5, 0.6667, 0.4895], ["C", 0.5, 0.1667, 0.4895], ["C", 0.6667, 0.5, 0.4895], ["C", 0.8333, 0.8333, 0.4895], ["C", 0.6667, 1.0, 0.4895], ["C", 0.8333, 0.3333, 0.4895], ["C", 0.0, 0.6667, 0.4895], ["C", 0.0, 0.1667, 0.4895], ["Si", 0.1667, 0.5, 0.4513], ["Si", 0.3333, 0.8333, 0.4513], ["Si", 0.1667, 1.0, 0.4513], ["Si", 0.3333, 0.3333, 0.4513], ["Si", 0.5, 0.6667, 0.4513], ["Si", 0.5, 0.1667, 0.4513], ["Si", 0.6667, 0.5, 0.4513], ["Si", 0.8333, 0.8333, 0.4513], ["Si", 0.6667, 1.0, 0.4513], ["Si", 0.8333, 0.3333, 0.4513], ["Si", 0.0, 0.6667, 0.4513], ["Si", 0.0, 0.1667, 0.4513], ["C", 0.1667, 0.6667, 0.4386], ["C", 0.3333, 0.0, 0.4386], ["C", 0.1667, 0.1667, 0.4386], ["C", 0.3333, 0.5, 0.4386], ["C", 0.5, 0.8333, 0.4386], ["C", 0.5, 0.3333, 0.4386], ["C", 0.6667, 0.6667, 0.4386], ["C", 0.8333, 0.0, 0.4386], ["C", 0.6667, 0.1667, 0.4386], ["C", 0.8333, 0.5, 0.4386], ["C", 0.0, 0.8333, 0.4386], ["C", 0.0, 0.3333, 0.4386], ["Si", 0.1667, 0.6667, 0.4005], ["Si", 0.3333, 0.0, 0.4005], ["Si", 0.1667, 0.1667, 0.4005], ["Si", 0.3333, 0.5, 0.4005], ["Si", 0.5, 0.8333, 0.4005], ["Si", 0.5, 0.3333, 0.4005], ["Si", 0.6667, 0.6667, 0.4005], ["Si", 0.8333, 0.0, 0.4005], ["Si", 0.6667, 0.1667, 0.4005], ["Si", 0.8333, 0.5, 0.4005], ["Si", 0.0, 0.8333, 0.4005], ["Si", 0.0, 0.3333, 0.4005], ["C", 1.0, 0.5, 0.3879], ["C", 0.1667, 0.8333, 0.3879], ["C", 0.0, 0.0, 0.3879], ["C", 0.1667, 0.3333, 0.3879], ["C", 0.3333, 0.6667, 0.3879], ["C", 0.3333, 0.1667, 0.3879], ["C", 0.5, 0.5, 0.3879], ["C", 0.6667, 0.8333, 0.3879], ["C", 0.5, 1.0, 0.3879], ["C", 0.6667, 0.3333, 0.3879], ["C", 0.8333, 0.6667, 0.3879], ["C", 0.8333, 0.1667, 0.3879], ["Si", 1.0, 0.5, 0.3497], ["Si", 0.1667, 0.8333, 0.3497], ["Si", 0.0, 0.0, 0.3497], ["Si", 0.1667, 0.3333, 0.3497], ["Si", 0.3333, 0.6667, 0.3497], ["Si", 0.3333, 0.1667, 0.3497], ["Si", 0.5, 0.5, 0.3497], ["Si", 0.6667, 0.8333, 0.3497], ["Si", 0.5, 1.0, 0.3497], ["Si", 0.6667, 0.3333, 0.3497], ["Si", 0.8333, 0.6667, 0.3497], ["Si", 0.8333, 0.1667, 0.3497], ["C", 0.1667, 0.6667, 0.337], ["C", 0.3333, 0.0, 0.337], ["C", 0.1667, 0.1667, 0.337], ["C", 0.3333, 0.5, 0.337], ["C", 0.5, 0.8333, 0.337], ["C", 0.5, 0.3333, 0.337], ["C", 0.6667, 0.6667, 0.337], ["C", 0.8333, 0.0, 0.337], ["C", 0.6667, 0.1667, 0.337], ["C", 0.8333, 0.5, 0.337], ["C", 0.0, 0.8333, 0.337], ["C", 0.0, 0.3333, 0.337], ["H", 0.1667, 0.6667, 0.3154], ["H", 0.3333, 0.0, 0.3154], ["H", 0.1667, 0.1667, 0.3154], ["H", 0.3333, 0.5, 0.3154], ["H", 0.5, 0.8333, 0.3154], ["H", 0.5, 0.3333, 0.3154], ["H", 0.6667, 0.6667, 0.3154], ["H", 0.8333, 0.0, 0.3154], ["H", 0.6667, 0.1667, 0.3154], ["H", 0.8333, 0.5, 0.3154], ["H", 0.0, 0.8333, 0.3154], ["H", 0.0, 0.3333, 0.3154], ["Si", 0.0029, 0.5005, 0.0118], ["Si", 0.1642, 0.8286, 0.9993], ["Si", 0.0002, 0.9987, 0.9995], ["Si", 0.1647, 0.3326, 0.9997], ["Si", 0.3326, 0.6613, 0.9986], ["Si", 0.3349, 0.1674, 0.9976], ["Si", 0.5033, 0.5008, 0.9987], ["Si", 0.6689, 0.8352, 0.9969], ["Si", 0.4987, 0.9979, 0.9993], ["Si", 0.6658, 0.3315, 0.9995], ["Si", 0.8378, 0.6675, 0.9995], ["Si", 0.8313, 0.1725, 0.0002], ["C", 0.1704, 0.6673, 0.0137], ["C", 0.3315, 0.9986, 0.0115], ["C", 0.1677, 0.1667, 0.0117], ["C", 0.334, 0.4977, 0.0121], ["C", 0.4999, 0.8306, 0.0113], ["C", 0.5009, 0.3332, 0.0118], ["C", 0.6701, 0.6688, 0.0112], ["C", 0.8335, 0.0032, 0.0113], ["C", 0.664, 0.1658, 0.0129], ["C", 0.8331, 0.4986, 0.0136], ["C", 0.0007, 0.833, 0.0128], ["C", 0.0005, 0.3321, 0.0143], ["Si", 0.1691, 0.6685, 0.052], ["Si", 0.3327, 0.0004, 0.0499], ["Si", 0.1678, 0.1667, 0.05], ["Si", 0.3343, 0.4995, 0.0502], ["Si", 0.5006, 0.8324, 0.0498], ["Si", 0.4993, 0.3324, 0.0501], ["Si", 0.6673, 0.668, 0.0498], ["Si", 0.8323, 0.9999, 0.0499], ["Si", 0.6651, 0.1656, 0.0506], ["Si", 0.8315, 0.4996, 0.052], ["Si", 0.0001, 0.834, 0.0505], ["Si", 0.0001, 0.3316, 0.0524], ["C", 0.1667, 0.5, 0.0634], ["C", 0.3333, 0.8333, 0.0634], ["C", 0.1667, 1.0, 0.0634], ["C", 0.3333, 0.3333, 0.0634], ["C", 0.5, 0.6667, 0.0634], ["C", 0.5, 0.1667, 0.0634], ["C", 0.6667, 0.5, 0.0634], ["C", 0.8333, 0.8333, 0.0634], ["C", 0.6667, 1.0, 0.0634], ["C", 0.8333, 0.3333, 0.0634], ["C", 0.0, 0.6667, 0.0634], ["C", 0.0, 0.1667, 0.0634], ["Si", 0.1667, 0.5, 0.1016], ["Si", 0.3333, 0.8333, 0.1016], ["Si", 0.1667, 1.0, 0.1016], ["Si", 0.3333, 0.3333, 0.1016], ["Si", 0.5, 0.6667, 0.1016], ["Si", 0.5, 0.1667, 0.1016], ["Si", 0.6667, 0.5, 0.1016], ["Si", 0.8333, 0.8333, 0.1016], ["Si", 0.6667, 1.0, 0.1016], ["Si", 0.8333, 0.3333, 0.1016], ["Si", 0.0, 0.6667, 0.1016], ["Si", 0.0, 0.1667, 0.1016], ["C", 0.1667, 0.6667, 0.1143], ["C", 0.3333, 0.0, 0.1143], ["C", 0.1667, 0.1667, 0.1143], ["C", 0.3333, 0.5, 0.1143], ["C", 0.5, 0.8333, 0.1143], ["C", 0.5, 0.3333, 0.1143], ["C", 0.6667, 0.6667, 0.1143], ["C", 0.8333, 0.0, 0.1143], ["C", 0.6667, 0.1667, 0.1143], ["C", 0.8333, 0.5, 0.1143], ["C", 0.0, 0.8333, 0.1143], ["C", 0.0, 0.3333, 0.1143], ["Si", 0.1667, 0.6667, 0.1524], ["Si", 0.3333, 0.0, 0.1524], ["Si", 0.1667, 0.1667, 0.1524], ["Si", 0.3333, 0.5, 0.1524], ["Si", 0.5, 0.8333, 0.1524], ["Si", 0.5, 0.3333, 0.1524], ["Si", 0.6667, 0.6667, 0.1524], ["Si", 0.8333, 0.0, 0.1524], ["Si", 0.6667, 0.1667, 0.1524], ["Si", 0.8333, 0.5, 0.1524], ["Si", 0.0, 0.8333, 0.1524], ["Si", 0.0, 0.3333, 0.1524], ["C", 1.0, 0.5, 0.165], ["C", 0.1667, 0.8333, 0.165], ["C", 0.0, 0.0, 0.165], ["C", 0.1667, 0.3333, 0.165], ["C", 0.3333, 0.6667, 0.165], ["C", 0.3333, 0.1667, 0.165], ["C", 0.5, 0.5, 0.165], ["C", 0.6667, 0.8333, 0.165], ["C", 0.5, 1.0, 0.165], ["C", 0.6667, 0.3333, 0.165], ["C", 0.8333, 0.6667, 0.165], ["C", 0.8333, 0.1667, 0.165], ["Si", 1.0, 0.5, 0.2032], ["Si", 0.1667, 0.8333, 0.2032], ["Si", 0.0, 0.0, 0.2032], ["Si", 0.1667, 0.3333, 0.2032], ["Si", 0.3333, 0.6667, 0.2032], ["Si", 0.3333, 0.1667, 0.2032], ["Si", 0.5, 0.5, 0.2032], ["Si", 0.6667, 0.8333, 0.2032], ["Si", 0.5, 1.0, 0.2032], ["Si", 0.6667, 0.3333, 0.2032], ["Si", 0.8333, 0.6667, 0.2032], ["Si", 0.8333, 0.1667, 0.2032], ["C", 0.1667, 0.6667, 0.2159], ["C", 0.3333, 0.0, 0.2159], ["C", 0.1667, 0.1667, 0.2159], ["C", 0.3333, 0.5, 0.2159], ["C", 0.5, 0.8333, 0.2159], ["C", 0.5, 0.3333, 0.2159], ["C", 0.6667, 0.6667, 0.2159], ["C", 0.8333, 0.0, 0.2159], ["C", 0.6667, 0.1667, 0.2159], ["C", 0.8333, 0.5, 0.2159], ["C", 0.0, 0.8333, 0.2159], ["C", 0.0, 0.3333, 0.2159], ["H", 0.1667, 0.6667, 0.2375], ["H", 0.3333, 0.0, 0.2375], ["H", 0.1667, 0.1667, 0.2375], ["H", 0.3333, 0.5, 0.2375], ["H", 0.5, 0.8333, 0.2375], ["H", 0.5, 0.3333, 0.2375], ["H", 0.6667, 0.6667, 0.2375], ["H", 0.8333, 0.0, 0.2375], ["H", 0.6667, 0.1667, 0.2375], ["H", 0.8333, 0.5, 0.2375], ["H", 0.0, 0.8333, 0.2375], ["H", 0.0, 0.3333, 0.2375], ["La", 0.3169, 0.3743, 0.9365], ["O", 0.3333, 0.1595, 0.587], ["Ba", 0.7135, 0.6353, 0.9273], ["O", 0.5715, 0.3587, 0.6402], ["Ba", 0.0196, 0.4633, 0.6807], ["O", 0.3388, 0.1727, 0.9643], ["La", 0.3331, 0.203, 0.7485], ["O", 0.9929, 0.7801, 0.7254], ["O", 0.5545, 0.3664, 0.9019], ["O", 0.0003, 0.0145, 0.5861], ["O", 0.4399, 0.6293, 0.8353], ["O", 0.1211, 0.1647, 0.9143], ["Ba", 0.0874, 0.0448, 0.863], ["O", 0.6747, 0.5153, 0.8424], ["Ba", 0.9396, 0.9627, 0.7692], ["O", 0.5416, 0.2968, 0.7827], ["O", 0.4761, 0.5016, 0.5867], ["O", 0.8753, 0.9205, 0.6421], ["La", 0.4771, 0.6698, 0.7495], ["O", 0.2778, 0.6628, 0.7211], ["La", 0.2492, 0.6253, 0.8111], ["La", 0.1552, 0.9592, 0.9351], ["O", 0.3682, 0.0366, 0.7253], ["Ba", 0.1246, 0.6988, 0.8839], ["O", 0.6596, 0.176, 0.8388], ["La", 0.4664, 0.116, 0.622], ["La", 0.0442, 0.8833, 0.6189], ["Ba", 0.7953, 0.3261, 0.7989], ["O", 0.6274, 0.8661, 0.7202], ["O", 0.2955, 0.5284, 0.6582], ["O", 0.8358, 0.6689, 0.5887], ["La", 0.8177, 0.4623, 0.621], ["O", 0.4305, 0.5886, 0.9091], ["O", 0.8919, 0.4567, 0.9129], ["O", 0.8459, 0.2131, 0.9681], ["O", 0.8727, 0.3108, 0.6425], ["Ba", 0.7696, 0.5428, 0.741], ["O", 0.3372, 0.2777, 0.8421], ["O", 0.678, 0.0447, 0.9174], ["O", 0.9881, 0.819, 0.9031], ["O", 0.8532, 0.6471, 0.9674], ["La", 0.4598, 0.474, 0.8687], ["O", 0.5063, 0.994, 0.5867], ["Ba", 0.2351, 0.6596, 0.6157], ["La", 0.9454, 0.4899, 0.9538], ["O", 0.3516, 0.9415, 0.9155], ["O", 0.4848, 0.4605, 0.7325], ["O", 0.1506, 0.7974, 0.9673], ["La", 0.5599, 0.1718, 0.9315], ["La", 0.469, 0.8146, 0.9338], ["Ba", 0.8399, 0.0971, 0.6122], ["O", 0.1523, 0.8458, 0.8429], ["Ba", 0.0641, 0.3617, 0.7497], ["La", 0.9328, 0.7052, 0.822], ["La", 0.4436, 0.7438, 0.6825], ["O", 0.2466, 0.0672, 0.6436], ["O", 0.5061, 0.5018, 0.966], ["O", 0.6671, 0.848, 0.5865], ["O", 0.3148, 0.649, 0.9661], ["O", 0.6871, 0.3461, 0.9668], ["O", 0.0344, 0.6204, 0.785], ["Ba", 0.4541, 0.4084, 0.6817], ["O", 0.6749, 0.8437, 0.9636], ["Ba", 0.3822, 0.0731, 0.8191], ["O", 0.6132, 0.6691, 0.6758], ["O", 0.0289, 0.6704, 0.6452], ["O", 0.1777, 0.8307, 0.5866], ["O", 0.901, 0.9055, 0.8259], ["O", 0.8148, 0.1224, 0.7784], ["O", 0.9978, 0.4997, 0.5867], ["Ba", 0.6683, 0.915, 0.8185], ["O", 0.1402, 0.3304, 0.9672], ["O", 0.8496, 0.3619, 0.7258], ["Ba", 0.8449, 0.8795, 0.6932], ["O", 0.9975, 0.9905, 0.9668], ["La", 0.8918, 0.0847, 0.9372], ["Ba", 0.283, 0.3141, 0.6206], ["Ba", 0.6422, 0.0993, 0.7368], ["O", 0.2999, 0.4882, 0.7828], ["O", 0.6661, 0.3088, 0.5865], ["Ba", 0.2147, 0.9072, 0.6829], ["O", 0.9549, 0.5165, 0.8462], ["O", 0.1111, 0.1675, 0.7356], ["O", 0.5026, 0.0015, 0.9667], ["O", 0.4087, 0.8901, 0.6524], ["O", 0.2027, 0.9976, 0.7772], ["O", 0.395, 0.8067, 0.7836], ["Ba", 0.6416, 0.6754, 0.623], ["La", 0.194, 0.8075, 0.7519], ["O", 0.6697, 0.6817, 0.7796], ["La", 0.7414, 0.3667, 0.8681], ["La", 0.5054, 0.4756, 0.8037], ["O", 0.1433, 0.3393, 0.5856]]}, "definitions": "The barrier for holes is the channel's valence edge less the insulator's, and that for electrons is the insulator's conduction edge less the channel's. By our own rule, the glass's valence edge passes over one filled level for every 20 anions, which in oxides usually puts it 0.2 to 0.7 eV under the highest, and with nitrogen can put it further. Its conduction edge passes over up to as many empty levels that are spread over fewer than ten atoms.", "run_times": ["r²SCAN and HSE06 on the channel's crystal (8 atoms): 8 s on 16 vCPUs (Intel Xeon).", "melt, quench and vibrations of the glass with PET-MAD, 6 runs (90 atoms): 2,168 to 2,321 s each on 4 vCPUs (AMD EPYC).", "r²SCAN relaxation of the glass in the DFT code, 6 runs (90 atoms): 273 to 904 s each on 16 vCPUs (AMD EPYC, Intel Xeon).", "levels of the glass in the DFT code, once with HSE06 and twice with dielectric-dependent PBE0, 6 runs (90 atoms): 292 to 607 s each on 16 vCPUs (AMD EPYC, Intel Xeon).", "melt and quench of the insulator on the channel with PET-MAD, 10 runs (261 atoms): 976 to 1,851 s each on 16 vCPUs (AMD EPYC).", "r²SCAN relaxation of the stack in the DFT code, 10 runs (357 atoms): 271 to 457 s each on 16 vCPUs (AMD EPYC, Intel Xeon)."]}